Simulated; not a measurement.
{"formula": "CuPtSbS3", "space_group": "P2_12_12_1", "property": "Mössbauer parameters", "of": {"nucleus": "121Sb"}, "method": {"name": "r²SCAN", "program": "dft", "known_error": "In our tests its isomer shifts missed 16 measured ones by 0.5 mm/s on average, and its quadrupole couplings missed 83 measured ones of various elements, three of them Sb's, by 10% in the median."}, "notes": ["The parameters are for atoms at rest. Velocities are for the γ ray of 37.13 keV. The coupling is eQVzz, for the ground level's tabulated quadrupole moment Q of −543 mb (Stone, IAEA, INDC(NDS)-0833, 2021).", "The isomer shift is against InSb, from the density at the nucleus by a straight line that is fitted to the measured shifts of 16 sites. In our tests that line put InSb itself at +0.47 mm/s, and not at zero. How well it ranks similar crystals hasn't been tested.", "Spin–orbit coupling is left out, which can move the gradients at and beside Pt and Sb. In our tests it moved some heavy elements' by next to nothing, and Bi's in Bi₂Se₃ by over half.", "The remaining notes are on the crystal's structure and ground state.", "r²SCAN puts Cu's and Ag's filled d levels too high, so such a compound's gap is typically 0.6 to 1.1 eV too narrow, and can close."], "values": {"sites": {"Sb": {"isomer_shift_mm_per_s": -5.39, "quadrupole_coupling_mm_per_s": 9.36, "Vzz_1e21_V_per_m2": -21.3, "asymmetry": 0.51, "Vzz_axis": "at 53° to its shortest bond (to S)"}}}, "structure": {"cell": {"a": 4.917, "b": 7.646, "c": 12.597}, "sites": [["Cu", "4a", 0.024, 0.1185, 0.4392], ["Pt", "4a", 0.0076, 0.6321, 0.7491], ["Sb", "4a", 0.0691, 0.124, 0.1316], ["S", "4a", 0.2337, 0.1302, 0.9131], ["S", "4a", 0.2374, 0.6304, 0.9131], ["S", "4a", 0.2445, 0.3797, 0.7054]], "relaxed_in": "r²SCAN", "starting_structure": "a calculated one from the Open Quantum Materials Database"}, "ground_state": {"method": "r²SCAN", "program": "dft", "energy_above_hull_meV_per_atom": 0, "magnetic_order": "none"}, "notes_on_the_results": {"notes": ["By Löwdin's projections, Sb's valence shell holds 1.86 s and 2.49 p electrons, of which the p orbital along the axis of Vzz holds 0.95 electrons, and the two across it 0.77 each on average. These counts move charge from anions to cations, so they compare only between sites with like neighbours, and to about 0.03 electron. In our tests an imbalance of under 0.2 electron followed the gradient poorly. In a few test crystals an s electron was worth about −19 mm/s of shift, and a p electron +1."]}, "run_times": {"this_property": ["r²SCAN single point with electric field gradients (24 atoms, 96 k-points): 20 s on 16 vCPUs (AMD EPYC).", "r²SCAN single point (24 atoms, 96 k-points): 28 s on 16 vCPUs (AMD EPYC).", "Together these used 13 vCPU-minutes."]}}